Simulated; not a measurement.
{"formula": "ZrMo2O8", "space_group": "P-3m1", "property": "vacancy", "of": {"defect": "O vacancy", "site": ["O", "2d", "1/3", "2/3", 0.6188], "charge": 0}, "method": {"name": "r²SCAN+rVV10 supercell, relaxed in a fixed cell", "program": "dft", "known_error": "In 25 pure metals the vacancy's energy was 0.3 eV from the measured one on average and up to 1.1 eV off, and O's in twelve oxides 0.8 eV and up to 1.9; no alloy or metallic compound was checked, and of magnetic compounds only two oxides, whose O vacancies were 0.3 and 0.9 eV too high."}, "notes": ["It is in a supercell of 66 atoms that repeats every 10.3 Å.", "In the compound the chemical potential of O is at most its element's, and wherever it is lower, the vacancy costs less by as much.", "Only the neutral defect was calculated, though in a crystal with a gap a charged one may cost less.", "An element's sites are numbered in the order in which the structure lists them.", "The remaining notes are on the crystal's structure and ground state.", "In a wide-gap oxide of Ti, V, Nb, Ta, Mo or W, the gap in r²SCAN+rVV10 is typically 0 to 15% below the measured edge of absorption, by our tests."], "caution": "The crystal's structure or ground state is in some doubt; see the notes after the results.", "structure": {"cell": {"a": 5.922, "c": 5.526}, "sites": [["Zr", "1a", 0, 0, 0], ["Mo", "2d", "1/3", "2/3", 0.3111], ["O", "2d", "1/3", "2/3", 0.6188], ["O", "6i", 0.1677, 0.8323, 0.2109]], "relaxed_in": "r²SCAN+rVV10", "starting_structure": "a calculated one from the Materials Project"}, "values": {"formation_energy_with_its_atom_put_in_its_element_eV": 4.8, "the_same_with_no_atom_moved_eV": 5.14, "element_as": "O₂ molecules", "change_of_net_moment_muB": 0.0}, "ground_state": {"method": "r²SCAN+rVV10", "program": "dft", "energy_above_hull_meV_per_atom": 33, "magnetic_order": "none"}, "notes_on_the_results": {"notes": ["Of the sites that DFT relaxed, the cheapest is O1.", "Relaxing moves the nearest atom, Mo, by 0.24 Å outwards.", "The crystal's gap in r²SCAN+rVV10 is 3.61 eV, and the vacancy leaves 2.0 electrons in it, about 2.8 eV above the valence band.", "A learned potential (PET-OMat) gave DFT its first guesses, and found no other low minimum by pushing the atoms around this vacancy. A single point with spin on the lowest form without it kept its moment, but lay higher, so that form was also relaxed with spin. As its net moment died, it was relaxed again with that held at first. That gave no clearly lower form. Also relaxed: O2, 0.56 eV higher (its largest move is O's 0.50 Å, its shortest new contact is Mo–O at 3.04 Å and its highest filled level lies about 2.6 eV above the valence band).", "The remaining notes are on the crystal's structure and ground state.", "The crystal lies 33 meV per atom above another structure of this formula, a measured one (COD 1540280) in space group C2/c."]}, "run_times": {"this_property": ["The learned potential PET-OMat, relaxations of a supercell with a vacancy (65 atoms, 2 defect positions): 4.3 min on 16 vCPUs (AMD EPYC).", "r²SCAN+rVV10 relaxation in a fixed cell, 4 runs (2×2×2 k-mesh): from 16 s (66 atoms, 5 steps) to 41 s (65 atoms, 9 steps) on 16 vCPUs (AMD EPYC), summing to 1.9 min.", "r²SCAN+rVV10 single point, 9 runs (65 atoms): from 12 s (2×2×2 k-mesh) to 37 s (2×2×2 k-mesh, spin-polarised) on 16 vCPUs (AMD EPYC), summing to 3.5 min.", "r²SCAN+rVV10 single point, 2 runs (11 atoms): 6 s (48 k-points) and 8 s (162 k-points) on 4 vCPUs (AMD EPYC).", "r²SCAN+rVV10 relaxation in a fixed cell, 2 runs (65 atoms, 2×2×2 k-mesh, spin-polarised): 6.5 min (2 steps) and 6.7 min (6 steps) on 4 vCPUs (Intel Xeon).", "r²SCAN+rVV10 single point, 2 runs (65 atoms, 2×2×2 k-mesh, spin-polarised): 51 to 73 s each on 4 vCPUs (Intel Xeon).", "Together these used 3.6 vCPU-hours.", "Its runs, timed or not, include those on the perfect crystal, but not any shared ones behind its element's energy."]}}